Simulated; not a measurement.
{"formula": "Ti2V2O7", "space_group": "P1", "property": "dielectric response", "method": {"name": "r²SCAN+U (U = 1.4 eV on Ti and 1 eV on V) finite displacements for the vibrations and the Born charges, by forces and Berry phases, and HSE06 perturbation theory for the electronic permittivity, at 0 K, in its magnetic order", "program": "dft", "known_error": "In our tests of this method on magnetic insulators in which HSE06 gave a value, most of them with a U, the electronic permittivity was typically 5% from the measured one (12 crystals, whose mean errors reached 10%), and the static one typically 7% (15, many measured at room temperature, whose mean errors reached 21%)."}, "notes": ["Perturbation theory here doesn't take r²SCAN with spin, so the electronic permittivity is HSE06's, on the same structure.", "The indices and the reflectance, at normal incidence, hold well below the gap and above the vibrations, and the polarisability is by Clausius and Mossotti's relation. A single permittivity is a mean over directions, and the single index and the reflectance follow from the mean electronic permittivity. The principal indices are listed lowest first, and the birefringence is their spread.", "Tensors have x along a and y in the plane of a and b, and a Born tensor is that of the atom at its site's listed position, with a row for each direction of the field. An element's sites are numbered in the structure's order.", "The listed frequencies are harmonic, at Γ and transverse, with each degenerate set given once. Stability away from Γ wasn't calculated.", "The static permittivity is for a cell that keeps its shape, so it leaves out any part from a piezoelectric strain.", "The remaining notes are on the crystal's structure and ground state.", "In our tests on oxides, the gap in r²SCAN with a U missed measured ones by 0.5 eV on average, and was about as often too wide as too narrow.", "r²SCAN+U can choose the wrong magnetic order, or give one to a crystal that really has none.", "With a U, an order of the d orbitals can distort a crystal far more than it really does."], "caution": "Some of these results are doubtful; see the notes after them.", "values": {"static_permittivity": 14.4, "electronic_permittivity": 4.93, "ionic_permittivity": 9.5, "refractive_index": 2.22, "principal_refractive_indices": [1.996, 2.178, 2.461], "birefringence": 0.465, "reflectance_below_the_gap": 0.144, "electronic_polarisability_Å3_per_formula_unit": 18.0, "static_permittivity_tensor": [[10.4, 1.2, -0.1], [1.2, 10.5, -2.5], [-0.1, -2.5, 22.4]], "electronic_permittivity_tensor": [[4.53, 0.26, -0.5], [0.26, 4.44, 0.45], [-0.5, 0.45, 5.81]], "born_charges_e": [{"site": "Ti1", "mean": 4.41, "tensor": [[3.82, 0.99, 0.01], [0.83, 4.02, -0.05], [-0.18, 0.24, 5.39]]}, {"site": "Ti2", "mean": 4.64, "tensor": [[4.2, 0.95, -0.06], [0.76, 4.18, -0.06], [-0.11, 0.4, 5.54]]}, {"site": "V1", "mean": 2.22, "tensor": [[2.8, 0.54, 0.59], [0.54, 2.74, -0.77], [1.2, -1.18, 1.11]]}, {"site": "V2", "mean": 2.48, "tensor": [[2.72, 0.44, 0.68], [0.26, 2.76, -0.44], [1.16, -1.24, 1.98]]}, {"site": "O1", "mean": -2.07, "tensor": [[-1.54, 0.93, -0.3], [0.99, -1.66, 0.25], [0.4, -0.31, -3.0]]}, {"site": "O2", "mean": -2.39, "tensor": [[-2.15, -1.65, -0.51], [-1.16, -2.45, -0.48], [-1.23, 0.92, -2.57]]}, {"site": "O3", "mean": -2.59, "tensor": [[-2.91, -0.66, 0.87], [-0.88, -2.38, 0.46], [0.33, -0.09, -2.48]]}, {"site": "O4", "mean": 0.28, "tensor": [[-0.58, -0.59, -1.12], [-0.53, -0.64, 1.04], [-1.3, 1.29, 2.04]]}, {"site": "O5", "mean": -2.67, "tensor": [[-2.89, -0.48, 0.9], [-0.75, -2.45, 0.23], [0.43, -0.39, -2.68]]}, {"site": "O6", "mean": -2.24, "tensor": [[-1.98, -1.42, -0.53], [-0.99, -2.53, -0.64], [-1.03, 0.62, -2.22]]}, {"site": "O7", "mean": -2.07, "tensor": [[-1.49, 0.94, -0.53], [0.92, -1.59, 0.48], [0.34, -0.26, -3.12]]}], "infrared_active_frequencies_cm-1": [78, 152, 173, 185, 197, 229, 254, 262, 279, 294, 300, 338, 348, 367, 368, 388, 394, 408, 435, 442, 472, 508, 543, 612, 624, 660, 670, 720, 739, 777], "permittivity_that_each_adds": [0.64, 0.26, 0.14, 0.54, 2.07, 0.08, 0.05, 0.0, 0.04, 0.2, 0.1, 0.13, 0.06, 0.77, 0.26, 0.32, 0.15, 0.23, 1.08, 0.19, 0.0, 0.49, 0.0, 0.68, 0.46, 0.21, 0.25, 0.06, 0.03, 0.0], "other_optical_frequencies_cm-1": [], "highest_polar_longitudinal_frequency_cm-1": 864}, "structure": {"cell": {"a": 5.086, "b": 5.223, "c": 5.331, "alpha": 103.14, "beta": 103.51, "gamma": 92.72}, "sites": [["Ti", "1a", 0, 0, 0], ["Ti", "1a", 0.0188, 0.2503, 0.5436], ["V", "1a", 0.4654, 0.8149, 0.5677], ["V", "1a", 0.5639, 0.4347, 0.9595], ["O", "1a", 0.1564, 0.9667, 0.3453], ["O", "1a", 0.2721, 0.5358, 0.6795], ["O", "1a", 0.2752, 0.1013, 0.8558], ["O", "1a", 0.5174, 0.6393, 0.2585], ["O", "1a", 0.7404, 0.1508, 0.6942], ["O", "1a", 0.7805, 0.699, 0.8377], ["O", "1a", 0.8527, 0.2796, 0.2024]], "relaxed_in": "r²SCAN+U (U = 1.4 eV on Ti and 1 eV on V)", "starting_structure": "a calculated one from the Alexandria database"}, "ground_state": {"method": "r²SCAN+U", "program": "dft", "energy_above_hull_meV_per_atom": 86, "magnetic_order": "ferromagnetic", "kind_of_order_is_decided_in_this_method": false}, "notes_on_the_results": {"notes": ["For one entry of the Born tensor of the site O4, r²SCAN+U gives 2.04 e and HSE06 gives −1.40 e. So large a difference is rare in our runs, and either calculation's Born charges may be far off, as may any figure that rests on them.", "Of the 9.50 that the ions add to the mean permittivity, 2.07 comes from the vibration at 197 cm⁻¹ (kinetic energy 64% O and 29% Ti), 1.08 from that at 435 cm⁻¹ (92% O) and 0.77 from that at 367 cm⁻¹ (73% O and 24% V). The lowest vibration that adds 0.1 or more is at 78 cm⁻¹ (75% O, 14% Ti and 11% V), and adds 0.64. The polar vibrations' mean frequency, weighted by what each adds and taken over inverse squares, is 206 cm⁻¹.", "The lowest optical vibration's kinetic energy is 75% O, 14% Ti and 11% V, and the highest one's 92% O.", "Where the gap without exact exchange is narrow or closed, as it is here, HSE06's electronic permittivity can be far off.", "For comparison, the crystal was relaxed again and calculated wholly in PBEsol, with a U of 2.4 eV on V. Its volume there is 1.0% smaller. Its gap on the k-mesh is then 0.78 eV. That gives a mean electronic permittivity of 7.09 and a static one of 20.0, with the lowest vibration at 83 cm⁻¹. That relaxation, and any run in PBEsol with phonons or Berry phases, count in this record's times, but not in its values.", "The remaining notes are on the crystal's structure and ground state.", "The crystal's relaxation began in space group P-1 with 11 atoms in the primitive cell, and didn't keep that symmetry.", "The magnetic order is undecided, since the lowest states are too close to rank with confidence.", "The gap depends on the order: in r²SCAN+U and on the same k-points, another state, with opposed spins and no net moment, has a gap that is 0.15 eV wider."]}, "run_times": {"this_property": ["r²SCAN+U finite-difference Γ-point phonons with their ground state (11 atoms, 180 k-points, spin-polarised): 14 min on 16 vCPUs (Intel Xeon).", "r²SCAN+U single point with Berry-phase polarisation, 67 runs (11 atoms, 392 k-points, spin-polarised): 20 to 85 s each on 16 vCPUs, summing to 43 min.", "HSE06 single point (11 atoms, 72 k-points, spin-polarised): 8.7 min on 16 vCPUs (Intel Xeon).", "HSE06 DFPT permittivity and Born charges with their ground state (11 atoms, 72 k-points, 288-point k-mesh for the field's response in a reduced basis, 10×10×10 k-mesh for the sum of the electric susceptibility, 3×3×3 k-mesh for the exact exchange in that response, spin-polarised): 84 min on 32 vCPUs (Intel Xeon).", "PBEsol+U single point, 4 runs (11 atoms, spin-polarised): from 7 s (48 k-points, light settings) to 22 s (96 k-points) on 4 vCPUs (AMD EPYC), summing to 56 s.", "PBEsol+U single point (11 atoms, 384 k-points, spin-polarised): 18 s on 16 vCPUs (AMD EPYC).", "PBEsol+U search for the lowest filling of the orbitals, 2 runs (11 atoms, 18 k-points, spin-polarised, light settings): 5 to 21 s each on 4 vCPUs (AMD EPYC).", "PBEsol+U relaxation, 2 runs (11 atoms, spin-polarised): 25 s (320 k-points, 2 steps) and 32 s (144 k-points, 8 steps) on 16 vCPUs (AMD EPYC).", "PBEsol+U single point with band energies, 2 runs (11 atoms, 320 k-points, spin-polarised): 19 s (bands at 14 k-points) and 31 s (bands at 486 k-points) on 16 vCPUs (AMD EPYC).", "PBEsol+U DFPT Γ-point phonons, permittivity and Born charges with their ground state (11 atoms, 180 k-points, further k-points of its own for the field's response, spin-polarised): 2.4 min on 16 vCPUs (AMD EPYC).", "Together these used 63 vCPU-hours."]}}